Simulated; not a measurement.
{"formula": "Mg3Sb2", "space_group": "R-3c", "property": "spin–orbit splittings at the band edges", "method": {"name": "r²SCAN with spin–orbit coupling", "program": "dft", "known_error": "In our tests on 11 semiconductors with no atom heavier than tellurium, r²SCAN's split-off energies were typically 5% under the measured ones (in Carrier and Wei, arXiv:cond-mat/0403409), while its gaps are usually too narrow, and its spin splittings have had only one test against measurement (Sakano et al., arXiv:1205.3005)."}, "notes": ["The bands, and so the gap, were made self-consistent with spin–orbit coupling, with no atom moved.", "The crystal has an inversion, which with time reversal keeps every level twofold, so no band's spins are split."], "caution": "Some of these results are doubtful; see the notes after them.", "structure": {"cell": {"a": 7.346, "c": 17.445}, "sites": [["Mg", "18e", 0.2639, 0, 0.25], ["Sb", "12c", 0, 0, 0.1236]], "relaxed_in": "r²SCAN+rVV10", "starting_structure": "a calculated one from the Alexandria database"}, "values": {"r²SCAN_gap_without_the_coupling_eV": 0.32, "r²SCAN_gap_with_the_coupling_eV": 0.23, "valence_top_at": "Γ", "conduction_bottom_at": "Γ", "valence_spin_splitting_meV": 0, "valence_spin_splitting_coefficient_α_eV_Å": 0, "conduction_spin_splitting_meV": 0, "conduction_spin_splitting_coefficient_α_eV_Å": 0}, "measured": ["Measured on Mg3Sb2 (hexagonal, P-3m1): band gap 0.82 eV."], "ground_state": {"method": "r²SCAN+rVV10", "program": "dft", "energy_above_hull_meV_per_atom": 52, "magnetic_order": "none"}, "notes_on_the_results": {"notes": ["Without the coupling, the valence edge at Γ has three levels within 470 meV. With it, the second pair of levels there lies 373 meV lower than the first, and the third 886 meV lower. The closest fit to one threefold level has a split-off energy of 610 meV. That doesn't count as a value, since levels so far apart may be unrelated, and fit by chance.", "Without the coupling, the conduction edge isn't a threefold level that lies clear of the other bands, so it gets no split-off energy.", "The remaining notes are on the crystal's structure and ground state.", "The crystal lies 52 meV per atom above another structure of this formula, one from the Materials Project in space group Ia-3.", "Another structure of this formula, a measured one (COD 1539534) in space group P-3m1, lies 45 meV per atom below the crystal.", "In r²SCAN+rVV10, a gap as narrow as this crystal's is often half the real one, or less."]}, "run_times": {"this_property": ["r²SCAN single point, 2 runs (10 atoms): 6 s (50 k-points) and 10 s (175 k-points) on 4 vCPUs (Intel Xeon).", "r²SCAN single point with band energies, 3 runs (10 atoms, 108 k-points): from 7 s (bands at 3 k-points) to 15 s (bands at 60 k-points) on 4 vCPUs (Intel Xeon), summing to 30 s.", "r²SCAN+SOC single point with band energies (10 atoms, 4×4×4 k-mesh, with a search for the band edges over many further k-points): 7 s on 16 vCPUs (AMD EPYC).", "Together these used 4.9 vCPU-minutes."]}}